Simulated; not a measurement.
{"formula": "FeBi2", "space_group": "I4/mcm", "property": "magnetocrystalline anisotropy and orbital moments", "method": {"name": "r²SCAN with spin–orbit coupling, in the projected form, by second variation, summed by tetrahedra", "program": "dft", "known_error": "On 20 ferromagnetic metals in our tests, given their measured structures and orders, it had the measured easy direction for 16 and the anisotropy constant within a factor of two for 10, but another order can reverse its sign. r²SCAN has no unique form for spins that can tilt. On 60 random magnets with small cells, in the DFT code but with smearing, older PAW data and coarser k-meshes, the spin–orbit part in its multicollinear form, which we trust less, differed from the projected form's by a median of 21%, and had the other sign for 6. In the projected form, second variation came within 10% of self-consistent runs for 56 of the 58 of those that had both."}, "notes": ["With so heavy an element, second variation can be a third off a self-consistent result.", "The anisotropy is for 0 K, and includes the dipolar energy. We haven't tested the orbital moments against measurements.", "The remaining notes are on the crystal's structure and ground state.", "r²SCAN can give a metal moments that are too large, or that the real one lacks, and can choose the wrong order."], "caution": "The crystal's structure or ground state is in some doubt; see the notes after the results.", "structure": {"cell": {"a": 7.178, "c": 5.566}, "sites": [["Fe", "4a", 0, 0, 0.25], ["Bi", "8h", 0.1651, 0.6651, 0]], "relaxed_in": "r²SCAN", "starting_structure": "a calculated one from the Open Quantum Materials Database"}, "values": {"anisotropy_constant_MJ_per_m3": 3.52, "anisotropy_energy_meV_per_magnetic_atom": 1.6, "easy_axis": "c", "hard_axis": "[110]", "direction_is_clear_of_the_k_point_error": true, "orbital_moments_μB": {"spins along c": {"Fe": 0.151, "Bi": 0.035}, "spins along [1 −1 0]": {"Fe": 0.163, "Bi": 0.048}}}, "ground_state": {"method": "r²SCAN", "program": "dft", "energy_above_hull_meV_per_atom": 360, "magnetic_order": "antiferromagnetic"}, "notes_on_the_results": {"notes": ["In the calculated order, spins are parallel out to 2.78 Å, and opposed in half of the Fe–Fe pairs at 5.08 Å and in none at 5.57 Å. The real crystal's pattern can be another.", "Spin–orbit coupling is added to the collinear state by second variation. In r²SCAN the spin moments within atomic spheres are Fe ±2.97; Bi ±0.05 and 0.00 μB.", "The easiest direction is c. Spins along [1 −1 0] cost 1.58 meV per magnetic atom more, and along [110], the hardest, 4.60. The barrier between the first two is K = 3.52 MJ/m³, to within about 0.33 from the k-points and how they are summed. The order has less symmetry than the crystal, and this is for the domain whose spins are reversed by the shortest step along [1 −1 1] and kept by that along [111].", "In meV per magnetic atom, the energy along [1 −1 0] less that along c is made of +1.19 from spin–orbit coupling in second variation with smearing, +0.30 from removing the smearing and +0.09 from the dipolar fields between the atoms (without a sample's shape). Half the change in each element's spin–orbit energy is Fe +0.33, Bi +0.66. That splits what two elements cause together equally between them, and would add up to the first part if second order were exact.", "Orbital moments are means over a site's atoms, projected on orthogonalised (Löwdin) atomic orbitals, in second variation, and positive where parallel to the atom's spin.", "The dipolar part is summed over the spin density of the run without spin–orbit coupling. It leaves out each atom's field on itself, taking an atom to be all the points that lie nearest to it.", "In its projected form, r²SCAN sees the spin density only along the direction that is being tested, so a tilt of the spins away from that direction has no exchange field.", "By the DFT code's own check, second variation's spin–orbit part may be off even in sign, through terms of higher order in the coupling or too coarse a k-mesh.", "The finest k-mesh has 3,888 points. The directions' energies are summed on it by tetrahedra, which have no smearing but converge more slowly with the k-mesh. The density, the spin and orbital moments and the elements' shares have a Gaussian smearing of 0.1 eV. The PAW data and the cutoff, of 561 eV, are the defaults of the DFT code.", "The remaining notes are on the crystal's structure and ground state.", "In its magnetic order, a distortion strains the crystal by up to 1.9%, which is averaged out in the structure that is given."]}, "run_times": {"this_property": ["r²SCAN single point (12 atoms, 144 k-points, spin-polarised): 20 s on 8 vCPUs (Intel Xeon).", "NumPy and SciPy, dipolar sum over the spin density: 5 s on 8 vCPUs (Intel Xeon).", "r²SCAN single point with force-theorem magnetic anisotropy, continued from the converged state, 2 runs (12 atoms, 144 k-points, spin-polarised): 3.3 min (1,152-point k-mesh for the non-self-consistent bands) and 7.9 min (3,888-point k-mesh for the non-self-consistent bands) on 8 vCPUs (Intel Xeon).", "Together these used 93 vCPU-minutes."]}}